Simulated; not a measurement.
{"material": "amorphous SiO₂/largely crystalline HfO₂ with an oxide layer of 50% Nb and 50% P", "family": "dipole layers between amorphous silica and largely crystalline hafnia", "design": {"dopant": "P", "codopant": "Nb", "share": 50}, "added_cations_1e14_per_cm2": {"Nb": 3.63, "P": 3.63}, "method": "Learned potentials made this structure. NEP89 quenched the two films, and PET-MAD relaxed them, and then, with every mass set to 25 u, melted the middle of the stack at 5000 K, held it at 3200 K for 4.5 ps, cooled it to 1400 K in 9 ps and then to 100 K, and relaxed it. r²SCAN at 500 eV (PAW, Γ point, dipole correction) then relaxed it for up to 12 steps, towards 0.12 eV/Å. Atoms tagged 0 stayed where the potentials put them, and those tagged 2 moved as one body. The undoped stacks' and crystalline oxides' values were calculated beforehand in the DFT code, with the same PAW files. A threshold shift is the vacuum step of a blank, which is the same stack with a layer of HfO₂, less this stack's. In trials with P alone, no chain of bonds joined the silica to the hafnia in 3 of 16 cells. The shift of such a cell is that of two separate faces with the oxide between them, and not of a bonded gate stack.", "check_against_measurements": "This method missed its check: for six elements, differences between mean shifts were 0.32 V off, where 0.25 was allowed and predicting no change gives 0.44. That supports a large change's direction, and not its size. The other quantities are unchecked. No measured shift was compared for Nb. No measured shift was compared for P.", "limits": "There is no silicon channel, gate metal or fixed charge, and the layer was put at the interface by hand. The potentials have no explicit long-range electrostatics. PET-MAD's energies favour large dipoles more than r²SCAN's do, so it probably exaggerates differences between layers. The slab's free faces can set its gap. The melt's height is fixed by an assumed volume for each oxide, which the added thickness mostly repeats.", "note": "This is one small glass. Its step scatters from glass to glass by 0.6 to 1.2 V, depending on the layer, so only the mean of many is a prediction. A state's shares are as the DFT code divides it among the atoms, and another division would give other shares.", "zero_of_the_shifts": "The blank only adds HfO₂ to HfO₂, which should shift nothing, yet its vacuum step lies 0.26 ± 0.05 V from that of the stack with no layer, for an unknown cause. So the zero of these shifts is unsure by about that much, and those from the blank were mostly more negative than the measured ones.", "threshold_shift_of_all_cells_V": {"mean": -0.368, "standard_error": 0.099, "cells": 125, "mean_from_the_stack_with_no_layer": -0.098}, "r2SCAN": {"vacuum_step_hafnia_less_silica_eV": 1.017, "slab_gap_eV": 2.086, "highest_filled_state_shares": {"O": 0.94, "Si": 0.0, "Hf": 0.06, "Nb": 0.0, "P": 0.0}, "lowest_empty_state_shares": {"O": 0.33, "Si": 0.05, "Hf": 0.0, "Nb": 0.61, "P": 0.01}, "threshold_shift_V": -2.639, "largest_force_left_eV_per_angstrom": 3.225, "dopants": {"Nb": {"effective_coordination_number": 3.69, "oxygen_bond_angstrom": 1.852, "share_of_its_oxygens_on_Si": 0.31, "share_of_its_oxygens_on_Hf": 0.38}, "P": {"effective_coordination_number": 3.95, "oxygen_bond_angstrom": 1.536, "share_of_its_oxygens_on_Si": 0.19, "share_of_its_oxygens_on_Hf": 0.62}}, "Si_O_Si_bridges": 43, "oxygens_on_one_Si": 10, "O_O_bonds": 0}, "structure_from_the_learned_potentials": {"cell_angstrom": [10.5, 10.5, 30.0], "elements": "O Si O Si O O O Si Si Si Si O O O O O O O Si O O O O O O O O Si Si O O O Si Si Si Si O O O O O Si O Si Si O O Si O O O Si Si Si O O Si O O O O O O O O O O Si Si O O Si O O O O Hf O Hf O Hf O O O O O O O Hf O O O O Hf O Hf Hf Hf Hf Hf O O O O O O O O Hf Hf O O O O O O O O Hf Hf O O Hf O Hf O O Hf O Hf O Hf O O Hf O Hf O Hf Hf O Hf O O Nb O O P P O O Nb O Nb O O O O O O O O O Nb P O P O O O O O", "tags": "1110001101110111100011001101110100101100111100011110000000010000010000011221121111111212211212212211222212111121112221121222222221121121221211221111111111111111111111111111", "positions_angstrom": [[7.633, 9.652, 11.63], [3.859, 3.115, 13.256], [6.431, 2.556, 9.801], [8.991, 2.382, 6.359], [5.299, 9.043, 7.258], [9.316, 6.219, 5.273], [3.488, 1.532, 13.368], [8.091, 0.99, 14.338], [4.609, 7.704, 7.841], [2.123, 4.838, 11.482], [6.168, 2.728, 11.41], [2.051, 9.123, 11.17], [9.418, 9.768, 7.62], [8.888, 1.148, 12.884], [5.686, 6.242, 11.57], [3.038, 6.206, 11.316], [4.409, 5.169, 9.42], [3.86, 3.095, 8.146], [1.38, 1.75, 6.718], [6.755, 5.609, 5.265], [2.565, 3.968, 12.756], [4.573, 7.678, 9.489], [10.026, 8.776, 5.272], [5.055, 3.831, 6.006], [7.196, 5.335, 9.802], [8.614, 1.091, 10.108], [8.08, 2.36, 7.713], [4.453, 6.38, 10.502], [9.926, 6.136, 11.347], [8.449, 6.126, 12.005], [10.437, 7.407, 7.47], [6.26, 1.244, 11.993], [5.292, 5.45, 5.939], [2.692, 6.386, 6.29], [2.835, 1.153, 9.323], [8.342, 5.941, 8.898], [7.165, 3.893, 11.946], [9.75, 5.843, 9.752], [0.071, 2.704, 6.631], [8.96, 0.892, 5.654], [2.141, 4.142, 9.952], [8.799, 0.302, 11.532], [0.578, 5.161, 11.855], [6.391, 10.221, 12.568], [9.948, 10.167, 6.122], [8.339, 5.241, 7.458], [8.464, 3.611, 5.44], [7.48, 1.581, 9.021], [6.97, 10.297, 14.068], [4.926, 9.558, 12.424], [4.732, 3.286, 11.86], [4.161, 2.634, 6.624], [5.199, 0.071, 7.773], [8.218, 5.172, 5.839], [0.951, 0.298, 6.12], [2.693, 2.35, 5.952], [10.4, 7.28, 5.84], [2.547, 5.174, 7.383], [3.906, 0.121, 8.751], [0.191, 8.75, 9.591], [8.208, 7.57, 8.739], [5.4, 6.366, 7.306], [3.919, 6.022, 5.256], [6.625, 0.3, 8.48], [1.715, 1.569, 8.281], [2.659, 1.208, 10.848], [4.995, 1.237, 6.647], [9.597, 8.398, 8.47], [3.162, 4.442, 8.711], [3.12, 7.67, 7.184], [1.366, 6.71, 5.438], [7.092, 5.422, 11.432], [0.455, 8.697, 16.764], [1.77, 9.729, 24.74], [1.771, 6.231, 24.744], [3.522, 1.745, 16.662], [3.74, 4.392, 20.63], [1.768, 2.728, 24.741], [6.687, 10.147, 19.667], [7.643, 4.239, 19.647], [3.696, 0.743, 20.604], [4.629, 7.445, 18.914], [7.704, 5.966, 17.68], [5.388, 6.363, 21.142], [1.287, 0.613, 16.644], [4.175, 4.481, 22.731], [5.131, 1.03, 19.251], [9.424, 4.487, 22.73], [2.921, 7.98, 24.316], [5.273, 9.683, 21.056], [5.815, 3.289, 17.203], [9.428, 7.979, 22.731], [2.784, 9.506, 20.541], [2.917, 0.979, 24.313], [6.696, 0.982, 22.927], [3.731, 7.788, 20.729], [0.335, 9.729, 23.211], [5.586, 6.231, 23.215], [6.494, 6.191, 19.428], [9.437, 8.144, 20.509], [9.421, 0.986, 22.728], [1.45, 4.481, 22.926], [9.461, 9.733, 24.679], [9.459, 2.733, 24.681], [5.276, 2.868, 21.076], [9.463, 6.231, 24.686], [4.553, 3.552, 14.658], [9.232, 9.734, 18.981], [9.904, 10.379, 17.158], [9.334, 4.778, 20.68], [6.7, 4.482, 22.925], [8.376, 8.74, 16.566], [8.526, 3.728, 16.36], [8.046, 9.63, 21.077], [4.171, 0.98, 22.731], [7.022, 6.23, 24.744], [4.212, 9.732, 24.688], [6.77, 5.324, 14.843], [6.19, 2.846, 19.222], [8.167, 0.981, 24.312], [0.165, 9.704, 21.134], [4.212, 6.228, 24.684], [8.171, 7.98, 24.315], [1.455, 7.98, 22.925], [2.917, 4.478, 24.315], [7.019, 2.733, 24.742], [6.702, 7.979, 22.927], [5.582, 2.732, 23.214], [7.021, 9.729, 24.741], [9.438, 0.728, 20.493], [2.747, 6.093, 20.726], [5.583, 9.73, 23.216], [10.291, 1.415, 18.68], [7.637, 1.468, 19.839], [0.332, 2.731, 23.212], [0.031, 6.3, 21.142], [8.169, 4.481, 24.314], [1.446, 0.98, 22.924], [1.191, 2.727, 19.273], [0.334, 6.232, 23.215], [10.382, 2.774, 20.968], [3.94, 7.631, 17.123], [4.177, 7.986, 22.734], [4.209, 2.73, 24.683], [6.604, 3.744, 15.503], [5.852, 8.131, 16.496], [7.036, 8.213, 18.732], [0.58, 8.896, 11.075], [7.027, 8.815, 17.213], [2.028, 7.098, 17.718], [1.885, 3.949, 15.856], [3.16, 10.377, 12.536], [4.031, 5.718, 16.538], [3.397, 3.891, 16.646], [10.29, 4.349, 18.835], [0.0, 6.222, 16.49], [9.031, 0.744, 15.582], [6.698, 10.276, 17.569], [3.352, 9.715, 17.175], [2.602, 2.621, 20.782], [2.456, 1.026, 18.777], [7.234, 2.354, 14.394], [2.707, 3.876, 18.502], [9.213, 5.063, 17.366], [0.556, 7.353, 17.447], [10.309, 10.124, 11.559], [2.692, 0.605, 17.25], [5.125, 4.662, 19.21], [10.19, 7.227, 18.704], [0.03, 7.636, 11.754], [8.11, 6.516, 20.592], [2.308, 9.619, 13.792]]}, "structure_after_r2SCAN": {"cell_angstrom": [10.5, 10.5, 30.0], "elements": "O Si O Si O O O Si Si Si Si O O O O O O O Si O O O O O O O O Si Si O O O Si Si Si Si O O O O O Si O Si Si O O Si O O O Si Si Si O O Si O O O O O O O O O O Si Si O O Si O O O O Hf O Hf O Hf O O O O O O O Hf O O O O Hf O Hf Hf Hf Hf Hf O O O O O O O O Hf Hf O O O O O O O O Hf Hf O O Hf O Hf O O Hf O Hf O Hf O O Hf O Hf O Hf Hf O Hf O O Nb O O P P O O Nb O Nb O O O O O O O O O Nb P O P O O O O O", "tags": "1110001101110111100011001101110100101100111100011110000000010000010000011221121111111212211212212211222212111121112221121222222221121121221211221111111111111111111111111111", "positions_angstrom": [[7.631, 9.683, 11.487], [3.645, 2.996, 12.939], [6.247, 2.626, 9.486], [8.991, 2.382, 6.359], [5.299, 9.043, 7.258], [9.316, 6.219, 5.273], [3.53, 1.371, 13.268], [7.658, 1.354, 14.055], [4.609, 7.704, 7.841], [2.017, 4.808, 11.373], [5.982, 2.716, 11.089], [1.847, 8.961, 11.577], [9.418, 9.768, 7.62], [8.64, 1.334, 12.721], [5.618, 6.371, 11.486], [3.015, 6.12, 11.304], [4.402, 5.17, 9.397], [3.86, 3.095, 8.146], [1.38, 1.75, 6.718], [6.755, 5.609, 5.265], [2.247, 3.597, 12.417], [4.465, 7.697, 9.464], [10.026, 8.776, 5.272], [5.055, 3.831, 6.006], [7.258, 5.482, 9.97], [8.572, 1.22, 10.023], [8.08, 2.36, 7.713], [4.408, 6.386, 10.471], [9.845, 6.165, 11.321], [8.486, 5.98, 12.095], [10.437, 7.407, 7.47], [6.097, 1.165, 11.516], [5.292, 5.45, 5.939], [2.692, 6.386, 6.29], [2.753, 1.029, 9.354], [8.342, 5.941, 8.898], [7.061, 3.729, 11.645], [9.79, 5.898, 9.711], [0.071, 2.704, 6.631], [8.96, 0.892, 5.654], [2.033, 4.179, 9.833], [8.709, 0.428, 11.424], [0.579, 5.331, 11.84], [6.291, 10.24, 12.265], [9.948, 10.167, 6.122], [8.339, 5.241, 7.458], [8.464, 3.611, 5.44], [7.409, 1.628, 8.958], [6.702, 10.535, 13.798], [4.864, 9.483, 12.111], [4.515, 3.146, 11.55], [4.161, 2.634, 6.624], [5.199, 0.071, 7.773], [8.218, 5.172, 5.839], [0.951, 0.298, 6.12], [2.693, 2.35, 5.952], [10.4, 7.28, 5.84], [2.547, 5.174, 7.383], [3.906, 0.121, 8.751], [0.228, 8.807, 9.595], [8.208, 7.57, 8.739], [5.4, 6.366, 7.306], [3.919, 6.022, 5.256], [6.625, 0.3, 8.48], [1.715, 1.569, 8.281], [2.487, 0.876, 10.863], [4.995, 1.237, 6.647], [9.597, 8.398, 8.47], [3.162, 4.442, 8.711], [3.12, 7.67, 7.184], [1.366, 6.71, 5.438], [6.981, 5.426, 11.732], [0.036, 9.384, 16.039], [1.193, 10.468, 24.068], [1.194, 6.971, 24.072], [3.1, 2.536, 16.086], [3.231, 5.216, 19.985], [1.191, 3.468, 24.068], [6.137, 10.86, 18.986], [7.017, 4.98, 19.05], [3.17, 1.511, 19.951], [4.111, 8.189, 18.181], [7.206, 6.621, 16.957], [4.811, 7.002, 20.426], [0.895, 1.332, 16.006], [3.598, 5.221, 22.059], [4.607, 1.762, 18.58], [8.847, 5.226, 22.057], [2.344, 8.719, 23.644], [4.713, 10.406, 20.371], [5.552, 4.0, 16.477], [8.851, 8.718, 22.059], [2.244, 10.28, 19.84], [2.34, 1.719, 23.641], [6.118, 1.721, 22.255], [3.217, 8.577, 20.005], [-0.242, 10.469, 22.539], [5.008, 6.97, 22.543], [5.909, 6.896, 18.697], [8.889, 8.854, 19.846], [8.844, 1.725, 22.056], [0.873, 5.221, 22.254], [8.884, 10.473, 24.007], [8.882, 3.473, 24.008], [4.735, 3.608, 20.4], [8.886, 6.97, 24.014], [4.248, 3.904, 14.125], [8.733, 10.411, 18.365], [9.556, 11.043, 16.663], [8.736, 5.515, 20.019], [6.122, 5.222, 22.253], [7.949, 9.429, 15.958], [8.116, 4.491, 15.456], [7.485, 10.37, 20.402], [3.594, 1.72, 22.058], [6.445, 6.97, 24.071], [3.635, 10.471, 24.016], [6.339, 5.532, 13.626], [5.659, 3.555, 18.575], [7.589, 1.721, 23.64], [-0.392, 10.425, 20.477], [3.635, 6.968, 24.012], [7.594, 8.72, 23.642], [0.878, 8.72, 22.252], [2.34, 5.218, 23.642], [6.442, 3.472, 24.069], [6.125, 8.719, 22.254], [5.004, 3.472, 22.542], [6.444, 10.469, 24.069], [8.888, 1.458, 19.876], [2.204, 6.89, 20.012], [5.006, 10.469, 22.543], [9.849, 2.086, 18.096], [7.119, 2.176, 19.12], [-0.245, 3.471, 22.539], [-0.548, 7.02, 20.45], [7.592, 5.221, 23.642], [0.869, 1.72, 22.252], [0.655, 3.498, 18.646], [-0.243, 6.971, 22.543], [9.803, 3.526, 20.31], [3.469, 8.418, 16.309], [3.6, 8.726, 22.061], [3.632, 3.47, 24.011], [6.242, 4.181, 14.76], [5.444, 8.8, 15.806], [6.555, 8.902, 18.068], [0.4, 8.943, 11.133], [6.581, 9.502, 16.566], [1.591, 7.766, 16.947], [1.609, 4.764, 14.992], [3.165, 10.122, 12.69], [3.686, 6.474, 15.798], [2.955, 4.698, 16.011], [9.649, 5.041, 18.134], [-0.47, 6.931, 15.754], [8.552, 1.565, 15.335], [6.198, 10.958, 16.881], [2.957, 10.525, 16.675], [2.078, 3.456, 20.116], [1.967, 1.846, 18.167], [6.61, 2.592, 13.915], [2.005, 4.67, 17.702], [8.739, 5.781, 16.612], [0.116, 8.037, 16.734], [10.217, 10.265, 11.508], [2.274, 1.394, 16.675], [4.508, 5.331, 18.421], [9.754, 7.93, 17.987], [-0.331, 7.76, 11.74], [7.54, 7.258, 19.869], [2.902, 9.254, 14.168]]}, "run_times": ["melt and quench of 2 cells with the learned potential PET-MAD, 64 runs (172 atoms): 2,159 to 6,848 s each on 4 vCPUs (AMD EPYC, Intel Xeon).", "r²SCAN relaxation, 127 runs (172 atoms): 137 to 785 s each on 16 vCPUs (AMD EPYC, Intel Xeon).", "HSE06 single point, 4 runs (172 atoms): 536 to 922 s each on 16 vCPUs (AMD EPYC, Intel Xeon)."]}